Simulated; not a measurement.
{"formula": "MnWO4", "space_group": "P2/c", "property": "a first look at the phonon spectrum and its stability", "method": {"name": "harmonic phonons in a learned potential, starting from the crystal as relaxed in r²SCAN+U (U = 1.7 eV on Mn and 3 eV on W)", "program": "the learned potential PET-OMat", "settings": {"potential": "PET-OMat"}, "run_in": "PET-OMat", "by_quantity": ["standard entropy: PET-OMat, harmonic, on a structure that the potential relaxed and DFT didn't, at 298 K", "heat capacity: PET-OMat, harmonic, at constant volume, on a structure that the potential relaxed and DFT didn't, at 298 K", "highest phonon at Γ without LO–TO splitting: PET-OMat, harmonic, on a structure that the potential relaxed and DFT didn't"], "in_general": "The potential, and not DFT, relaxes the crystal. Force constants come from moving each atom in a supercell. A potential has no electric fields or spins, so the LO–TO splitting is missing. In PET-MAD, 14 of 217 non-magnetic crystals known at room temperature have imaginary modes, and nine in ten of the stable ones' entropies lie within 8% of measured ones (CRC Handbook; Robie and Hemingway, 1995). The potential gives the forces, and no DFT is run. Our own scripts relax the crystal, and find the force constants and frequencies at the calculated wavevectors. phonopy interpolates, and the scripts sum over its modes."}, "notes": ["Dispersion: every mode's frequency in cm⁻¹ along three lines from Γ, in the reciprocal axes of the conventional cell, up to the wave that doubles the primitive cell. A point with * is interpolated."], "caution": "Some of these results are doubtful; see the notes after them.", "values": {"has_no_imaginary_phonon_by_a_learned_potential": true, "lowest_optical_phonon_at_Γ_(negative_if_imaginary)_by_a_learned_potential_in_cm⁻¹": 103, "highest_phonon_at_Γ_without_the_LO_shift_by_a_learned_potential_in_cm⁻¹": 833, "lowest_phonon_among_the_waves_that_double_the_cell_(negative_if_imaginary)_by_a_learned_potential_in_cm⁻¹": 67, "most_imaginary_phonon_(negative_or_0_if_there_is_none)_by_a_learned_potential_in_cm⁻¹": 0, "top_of_the_phonon_spectrum_by_a_learned_potential_in_cm⁻¹": 857, "mean_phonon_frequency_by_a_learned_potential_in_cm⁻¹": 362, "ratio_of_the_lowest_phonon_gap's_upper_edge_to_its_lower_(1_if_there_is_no_gap)_by_a_learned_potential": 1.03, "zero-point_energy_by_a_learned_potential_in_meV_per_atom": 67.3, "vibrational_entropy_at_298_K_by_a_learned_potential_in_J/(K·mol_of_atoms)": 19.9, "harmonic_heat_capacity_at_298_K_by_a_learned_potential_in_J/(K·mol_of_atoms)": 19.0}, "structure": {"cell": {"a": 4.824, "b": 5.771, "c": 5, "beta": 91.1}, "sites": [["Mn", "2e", 0, 0.1816, 0.25], ["W", "2f", 0.5, 0.6799, 0.25], ["O", "4g", 0.2483, 0.1263, 0.6048], ["O", "4g", 0.2898, 0.3969, 0.0578]], "relaxed_in": "r²SCAN+U (U = 1.7 eV on Mn and 3 eV on W)", "starting_structure": "a measured one from the Crystallography Open Database"}, "notes_on_the_results": {"notes": ["Harmonic phonons in the learned potential PET-OMat, which learned PBE, from moving each atom in a supercell at least 13 Å across. The potential itself relaxed the crystal, to 12.20 Å³ per atom, and every value here is for that structure, which DFT didn't relax. The potential has no electric fields, so a polar insulator's LO–TO splitting is missing, and the top of its spectrum may be too low. PET-OMat learned the oxides and fluorides of Mn and W with a Hubbard U. PET-OMat takes no spins as input, and learned mostly from parallel ones.", "Stability: no mode is imaginary at the wavevectors that were calculated. Between them the interpolation dips to 14i cm⁻¹ in a few modes, which is probably its own error. A weak instability to a uniform strain can be missed.", "At Γ the optical modes are at 103, 131, 151, 158, 174, 176, 178, 186, 210, 235, 261, 267, 271, 277, 282, 299, 319, 324, 349, 387, 410, 443, 479, 493, 520, 526, 623, 632, 652, 722, 733, 798 and 833 cm⁻¹. The whole spectrum's top is 857 cm⁻¹.", "On the zone's boundary, where a wave doubles the cell, the lowest mode at each point is 67 cm⁻¹ at q = (0, 1/2, 0), 74 cm⁻¹ at q = (1/2, 0, 0), 76 cm⁻¹ at q = (1/2, 1/2, 0), 83 cm⁻¹ at q = (0, 0, 1/2), 89 cm⁻¹ at q = (0, 1/2, 1/2), 90 cm⁻¹ at q = (1/2, 0, 1/2) and 94 cm⁻¹ at q = (1/2, 1/2, 1/2). The softest has 66% of its kinetic energy on W, 22% on Mn and 13% on O, and moves the atoms mostly along a. Here q is in the reciprocal axes of the conventional cell.", "Branches, with each element's share of their kinetic energy: 24 from 0 to 419 cm⁻¹ (52% O, 25% Mn, 23% W); 12 from 430 to 857 cm⁻¹ (95% O). The gap between them is 11 cm⁻¹ wide, and the frequency of its upper edge is 1.03 times that of its lower edge.", "The mean frequency is 362 cm⁻¹. By element it is 182 for Mn, 191 for W and 450 for O. At 298 K the root-mean-square displacement along one axis, averaged over all directions, is 0.100 Å for Mn, 0.086 Å for W and 0.102 Å for O. No displacement here counts as a value, and each may be far off, since they rest on the longest waves, which the interpolation makes too soft.", "The zero-point energy is 67.3 meV per atom, and the vibrational free energy, with it, is 39 meV per atom at 298 K, −48 at 600 K and −219 at 1000 K. At 298 K the entropy is 19.9 and the heat capacity at constant volume 19.0 J/(K·mol of atoms), which is 76% of 3R. These leave out anharmonicity, thermal expansion and any part of the electrons or spins.", "Along (ζ, 0, 0), ζ = 0: 0 (×3), 103, 131, 151, 158, 174, 176, 178, 186, 210, 235, 261, 267, 271, 277, 282, 299, 319, 324, 349, 387, 410, 443, 479, 493, 520, 526, 623, 632, 652, 722, 733, 798, 833; ζ = 1/4*: 37, 56, 88, 110, 133, 154, 166, 169, 189, 195, 197, 198, 242, 248, 254, 271, 278, 282, 295, 323, 329, 365, 385, 416, 446, 458, 498, 523, 558, 624, 644, 645, 722, 773, 805, 841; ζ = 1/2: 74 (×2), 99, 124, 137, 146, 170, 173, 175, 196, 207, 210, 221, 239, 250, 258, 270, 280, 305, 311, 333, 376, 393, 417, 435, 442, 497, 526, 575, 625, 638, 648, 712, 809, 816, 857.", "Along (0, ζ, 0), ζ = 0: as above; ζ = 1/4*: 24, 43, 72, 94, 133, 140, 165, 176, 181, 183, 202, 202, 240, 260, 265, 271, 283, 283, 289, 337, 342, 359, 384, 408, 435, 489, 498, 521, 530, 634, 655, 667, 718, 732, 811, 844; ζ = 1/2: 67, 68, 74, 106, 121, 163, 167, 172, 174, 182, 199, 206, 243, 261, 264, 270, 274, 278, 318, 321, 359, 373, 382, 403, 430, 484, 509, 524, 532, 635, 659, 714, 719, 728, 831, 850.", "Along (0, 0, ζ), ζ = 0: as above; ζ = 1/4*: 26, 42, 82, 113, 132, 133, 141, 164, 182, 185, 207, 217, 231, 247, 255, 256, 279, 304, 318, 326, 346, 348, 388, 407, 445, 466, 498, 520, 598, 621, 642, 651, 736, 745, 812, 823; ζ = 1/2: 83 (×2), 105 (×2), 126 (×2), 176 (×2), 183 (×2), 210 (×2), 222 (×2), 245 (×2), 293 (×2), 331 (×2), 340 (×2), 404 (×2), 454 (×2), 510 (×2), 630 (×2), 655 (×2), 765 (×2), 819 (×2)."], "on_the_method": {"caveats": ["Stability: no mode is imaginary at the wavevectors that were calculated. Between them the interpolation dips to 14i cm⁻¹ in a few modes, which is probably its own error."]}}, "run_times": {"this_calculation": ["The learned potential PET-OMat, relaxation, and finite-displacement phonons in a supercell (192 atoms, 72 displacements): 30 s on 4 vCPUs (AMD EPYC).", "phonopy, phonon spectrum and thermal properties from given force constants (12 atoms): 1 s on 4 vCPUs (AMD EPYC).", "phonopy, phonon dispersion from given force constants (12 atoms): 1 s on 4 vCPUs (AMD EPYC).", "Together these used 2.1 vCPU-minutes."]}}